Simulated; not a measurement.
{"formula": "PtRu2O6", "space_group": "P-3m1", "property": "Bader charges", "method": {"name": "r²SCAN, with Bader's analysis of the density", "program": "our DFT code", "known_error": "In our tests on over 100 crystals, our DFT code's and VASP's mean charges of an element differed by 0.01 e in the median, and by about 0.3 e at most, in perchlorates, where our DFT code's match a calculation with all the electrons."}, "notes": ["A Bader charge is not an oxidation state: in a salt it's usually smaller, and in an alloy it also counts how the atoms share the space.", "Our own script averages the atoms' charges, and gives any maximum of the density on a bond between two like atoms of a non-metal or metalloid to those atoms.", "The values leave out spin–orbit coupling.", "The remaining notes are on the crystal's structure and ground state.", "The magnetic orders were compared without spin–orbit coupling, which is strong on Ru, and can change which is lowest.", "r²SCAN can choose the wrong magnetic order, or give one to a crystal that really has none."], "caution": "The crystal's structure or ground state is in some doubt; see the notes after the results.", "values": {"mean_charges_e": {"Pt": 1.68, "Ru": 1.8, "O": -0.88}, "mean_basin_volumes_Å3": {"Pt": 12.8, "Ru": 10.4, "O": 11.0}}, "structure": {"cell": {"a": 8.672, "c": 4.571}, "sites": [["Pt", "1a", 0, 0, 0], ["Pt", "2d", "1/3", "2/3", 0.4764], ["Ru", "6g", 0.3562, 0, 0], ["O", "6i", 0.1187, 0.8813, 0.7949], ["O", "6i", 0.2228, 0.7772, 0.234], ["O", "6i", 0.445, 0.555, 0.727]], "relaxed_in": "r²SCAN", "starting_structure": "a calculated one from the Alexandria database"}, "ground_state": {"method": "r²SCAN", "program": "our DFT code", "energy_above_hull_meV_per_atom": 95, "magnetic_order": "antiferromagnetic"}, "notes_on_the_results": {"notes": ["The remaining notes are on the crystal's structure and ground state.", "The ground state's band edges weren't searched for again with spin–orbit coupling, so its gap with that may be too wide.", "Without a U, the gap in r²SCAN of a compound with moments on an open d shell can be several times too narrow."]}, "run_times": {"this_property": ["Our DFT code, r²SCAN single point with Bader charges (54 atoms, 180 k-points, spin-polarised): 1.7 min on 16 vCPUs (AMD EPYC)."]}}